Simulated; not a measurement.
{"formula": "Bi2Se2S", "space_group": "R3m", "property": "point defect", "of": {"defect": "Sm on Bi's site", "site": ["Bi", "3a", 0, 0, 0.1981]}, "method": {"name": "r²SCAN+rVV10 supercell at one k-point, searched from several starting structures in PBEsol, corrected for its size, and set against HSE06's band edges, with the 4f electrons of Sm held in the core, as many as Sm³⁺ has", "program": "VASP 6.6.1, with our DFT code for the band edges and the permittivity, and pydefect 0.10.1 for the correction", "known_error": "This sort of defect wasn't checked systematically, but donors' levels deeper than 0.1 eV were 0.4 eV from measured ones on average, and anion vacancies' 0.6 eV; any level at which the 4f shell of Sm gains or loses an electron is missing, and so is any charge that needs one; formation energies were 0.5 eV off for Schottky and Frenkel pairs, nearly all in halides, and a like calculation of neutral oxygen vacancies was 0.8 eV off."}, "notes": ["Charges from +2 to −2 were calculated, in a supercell of 50 atoms whose images lie 10.9 Å apart. There, at one mean-value k-point, away from Γ, VASP relaxed 18 defect structures with PBEsol, and then, with r²SCAN+rVV10, the best at each charge that the defect held. A relaxation stops, often at its first step in the second functional, once it is predicted to gain under 4 meV more in the first or 8 meV in the second, and that gain is counted. One that runs out of steps may have up to 50 meV left. The size correction (after Kumagai and Oba) uses a static permittivity of 13 to 83 by axis. Of two sites it is on the one that is lowest at a charge of 0, by 0.39 eV in PBEsol. Its other charges were started only there, and on another site its levels may differ.", "The 4f electrons of Sm are held in the core, so any band edge, level or trapping that they would bring is left out.", "An electron that might trap itself beside it wasn't sought. Only the nearest neighbours are listed, so longer bonds may be left out.", "The remaining notes are on the crystal's structure and ground state.", "The ground state's two gaps alone don't show whether spin–orbit coupling has inverted the bands.", "Without spin–orbit coupling, the gap in r²SCAN+rVV10 of a compound of Pb, Bi or Po can be far wider than the real one, as it is in PbTe and Bi₂Te₃.", "With spin–orbit coupling a gap in r²SCAN+rVV10 is usually too narrow, unless the bands are inverted, so it needn't be nearer the real one than the gap without."], "caution": "Some of these results are doubtful; see the notes after them.", "values": {"host_band_gap_eV": 1.11, "stable_charges": [0], "transition_levels": [], "formation_energy_with_fermi_level_at_valence_band_top_eV": {"+2": 0.88, "0": 0.4}, "formation_energy_with_fermi_level_in_mid_gap_eV": 0.4, "growth_for_these_energies": {"favours_the_defect": "most", "chemical_potentials_from_elements_at_0_K_eV": {"Sm": -4.95, "Bi": 0.0}, "in_equilibrium_with": ["the phases into which the crystal would decompose, in its place", "solid Bi₂S₃ from the Materials Project", "solid Sm₂S₃ from the Materials Project"]}}, "structure": {"cell": {"a": 4.104, "c": 28.899}, "sites": [["Bi", "3a", 0, 0, 0], ["Bi", "3a", 0, 0, 0.1981], ["Se", "3a", 0, 0, 0.3876], ["Se", "3a", 0, 0, 0.5985], ["S", "3a", 0, 0, 0.8168]], "relaxed_in": "r²SCAN+rVV10", "starting_structure": "a calculated one from the Open Quantum Materials Database"}, "ground_state": {"method": "r²SCAN+rVV10", "program": "our DFT code", "energy_above_hull_meV_per_atom": 23, "magnetic_order": "none"}, "notes_on_the_results": {"notes": ["Aligned by the mean electrostatic potential, HSE06's valence-band top lies 0.19 eV below r²SCAN+rVV10's, and its conduction-band bottom 0.06 eV above r²SCAN+rVV10's, whose gap is 0.87 eV with the supercell's settings. These values leave out spin–orbit coupling, which narrows the ground state's gap by 0.65 eV. Unless it is said below, a deep level stays put while those edges move, so its depth changes by that edge's shift.", "The defect is neutral at every Fermi level, with no level in the gap. No positive state was found to be stable in the gap (though the crossing (+2/0) lies only 0.24 eV inside the valence band).", "At a charge of 0, it has 3 S at 2.77 Å and 3 Se at 3.01 Å, where Bi had 3 S at 2.75 Å and 3 Se at 3.06 Å.", "At a charge of +2 it or the atoms near it can rearrange, but the best such structure that was found misses being stable by 0.48 eV where it comes nearest: it has 3 S at 2.74 Å and 3 Se at 2.82 to 3.05 Å, where Bi had 3 S at 2.75 Å and 3 Se at 3.06 Å, and lies 0.4 Å off the site, and 2 S atoms have moved 1.0 to 1.1 Å off their sites, and two S have formed a bond of 2.08 Å.", "The competing phases have Sm only as trivalent, so a real phase with another valence could raise the defect's least cost. These energies put the crystal 21 meV per atom above its competing phases of other formulas, which is within the functional's error, so it is taken as level with them, which narrows the chemical potentials' range or fixes them.", "The remaining notes are on the crystal's structure and ground state.", "The crystal lies 23 meV per atom above another structure of this formula, one built by analogy with a form of Bi₂Te₂S, in space group R-3m."]}, "run_times": {"this_property": ["Our DFT code, r²SCAN single point, 2 runs (5 atoms): 7 s (100 k-points) and 9 s (338 k-points) on 4 vCPUs (AMD EPYC).", "Our DFT code, r²SCAN single point with band energies, 2 runs (5 atoms, 200 k-points): 10 s (bands at 7 k-points) and 19 s (bands at 104 k-points) on 4 vCPUs (AMD EPYC).", "Our DFT code, HSE06 single point with band energies (5 atoms, 121 k-points, bands at 5 k-points): 90 s on 16 vCPUs (AMD EPYC).", "Our DFT code, r²SCAN single point with band energies (5 atoms, 144 k-points, bands at 4 k-points): 7 s on 4 vCPUs (AMD EPYC).", "Our DFT code, r²SCAN DFPT Γ-point phonons, permittivity and Born charges with their ground state (5 atoms, 200 k-points, 675-point k-mesh for the density and further k-points of its own for the field's response): 69 s on 16 vCPUs (AMD EPYC).", "pydefect, finite-size charge corrections, 15 runs: 2 to 3 s each on 4 vCPUs (AMD EPYC), summing to 36 s.", "Its runs, timed or not, include those on the perfect crystal, and any on an element, but not those behind its hull of competing phases."]}}